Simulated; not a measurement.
{"formula": "Ni6OF11", "space_group": "Cm", "property": "altermagnetism and spin splitting", "method": {"name": "r²SCAN+U (U = 2.4 eV on Ni)", "program": "dft", "known_error": "Its classing of a given order agreed with a second analysis for all 137 antiferromagnets in our tests, so it is as sure as the calculated order and structure."}, "notes": ["The remaining notes are on the crystal's structure and ground state.", "In our tests on five chlorides and bromides, the gap in r²SCAN with a U was up to 1.5 eV too narrow. We have tested no fluoride, whose gap may be several eV too narrow.", "r²SCAN+U can choose the wrong magnetic order, or give one to a crystal that really has none."], "structure": {"cell": {"a": 8.975, "b": 6.62, "c": 7.227, "beta": 111.82}, "sites": [["Ni", "2a", 0, 0, 0], ["Ni", "2a", 0.0019, 0, 0.4866], ["Ni", "2a", 0.3234, 0, 0.3275], ["Ni", "2a", 0.3318, 0, 0.8248], ["Ni", "2a", 0.6631, 0, 0.1583], ["Ni", "2a", 0.6675, 0, 0.6576], ["O", "2a", 0.0978, 0, 0.2887], ["F", "2a", 0.2317, 0, 0.0268], ["F", "2a", 0.4349, 0, 0.6249], ["F", "2a", 0.5578, 0, 0.3582], ["F", "2a", 0.7655, 0, 0.9564], ["F", "2a", 0.9021, 0, 0.6958], ["F", "4b", 0.1662, 0.1979, 0.6577], ["F", "4b", 0.3288, 0.3038, 0.3269], ["F", "4b", 0.4981, 0.1974, 0.9911]], "relaxed_in": "r²SCAN+U (U = 2.4 eV on Ni)", "starting_structure": "a calculated one from the Materials Project"}, "values": {"is_altermagnet": false, "largest_spin_moment_within_a_sphere_μB": 1.79}, "ground_state": {"method": "r²SCAN+U", "program": "dft", "energy_above_hull_meV_per_atom": 34, "magnetic_order": "antiferromagnetic"}, "notes_on_the_results": {"notes": ["In the calculated order, spins are parallel out to 3.06 Å, and opposed in all of the Ni2–Ni5 pairs at 3.08 Å and in none of the Ni1–Ni6 pairs at 3.09 Å. An element's sites are numbered as they come in the structure. The real crystal's pattern can be another.", "It isn't an altermagnet, since a translation takes one spin's atoms to the other's, which makes the two spins' bands the same at every k-point. None of the orders that were searched is one."]}}